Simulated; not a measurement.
{"formula": "ScNbCo2Bi2", "space_group": "Pmn2_1", "property": "surface energy and band edges", "of": {"face": "(0 0 1)", "terminations": ["half a plane of Co, with Co at 0.22 Å and NbBi at 1.55 Å beneath it as cut", "half a plane of Co, with ScBi at 1.33 Å beneath it as cut"]}, "method": {"name": "r²SCAN on a slab, with HSE06 for the band edges that are marked so", "program": "dft", "known_error": "In our tests on ten faces, ionisation energies were on average 0.4 eV off in HSE06 and 0.8 in r²SCAN, and up to 1.1 and 1.7 too low (MgO), and seven faces' affinities 0.3 and 0.4 eV off on average, and up to 0.9 and 1.2; the surface energy is untested."}, "notes": ["The slab has no spin, so any moment that Co would take up at the face is left out.", "The band edges given are the crystal's own.", "The surface stress is rough: in our test on one face of a metal, it went from 0.8 to 1.9 N/m with the mesh and the thickness.", "The cut leaves half of one plane on each side, and a face that ends in a whole plane can have very different values.", "The slab's two sides differ, so its energy and stress are their means, and any pair of numbers is in the order of the terminations.", "The slab is bare and stoichiometric. A learned potential (PET-OMat) chose its cut and starting positions, from which r²SCAN relaxed it, with its middle held. A reconstruction may have been missed.", "The remaining notes are on the crystal's structure and ground state.", "r²SCAN puts the magnetic metals Cr, Fe and Co too low in energy beside many of their compounds, so one that has been made can seem unstable, most of all where that element is among its competing phases."], "caution": "Some of these results are doubtful; see the notes after them.", "values": {"mean_surface_energy_J_per_m2": 1.66, "ionisation_energy_eV": [3.84, 3.96], "electron_affinity_eV": [2.98, 3.1], "ionisation_energy_hse06_eV": [3.92, 4.02], "electron_affinity_hse06_eV": [2.87, 2.98], "work_function_eV": [3.46, 3.59], "mean_tensile_surface_stress_averaged_over_directions_N_per_m": 0.5, "outer_atoms_move_out_from_slab_middle_A": [{"Co": -0.32}, {"Co": -0.45}]}, "structure": {"cell": {"a": 4.323, "b": 8.624, "c": 6.109}, "sites": [["Sc", "2a", 0, 0.1251, 0], ["Nb", "2a", 0, 0.6251, 0.0271], ["Co", "2a", 0, 0.3864, 0.2817], ["Co", "2a", 0, 0.8574, 0.2451], ["Bi", "2a", 0, 0.1213, 0.5], ["Bi", "2a", 0, 0.6283, 0.5297]], "relaxed_in": "r²SCAN", "starting_structure": "a calculated one from the Open Quantum Materials Database", "slab": {"atoms": 72, "thickness_A": 18.3, "surface_cell": {"a": 8.62, "b": 8.65, "gamma": 90.0}}}, "ground_state": {"method": "r²SCAN", "program": "dft", "energy_above_hull_meV_per_atom": 57, "magnetic_order": "none"}, "notes_on_the_results": {"notes": ["The slab has no gap, because its faces have states of their own or charge passes between them. Moments or a larger reconstruction could open a gap and lower the energy.", "HSE06 was run on a mesh that is coarse for a slab with no gap, so its band edges are less sure.", "The cut breaks 10.7 Co–Bi (2.58 to 2.76 Å), 5.4 Nb–Bi (3.04 to 3.07 Å), 5.4 Sc–Bi (3.05 Å), 5.4 Sc–Co (2.67 Å) and 4.0 Nb–Co (2.58 to 2.63 Å) bonds per nm², besides 1.3 Sc–Co (2.84 Å) contacts, for the two new faces together.", "The values leave out spin–orbit coupling, which takes the crystal's gap from 0.86 to 0.86 eV, and can move both band edges.", "Another cut of this face gives 1.69 J/m², as the mean of its two sides.", "The remaining notes are on the crystal's structure and ground state.", "Spin–orbit coupling narrows the gap in r²SCAN little, if at all. In our tests on such compounds of Pb, Bi or Po, that gap was typically 20 to 30% narrower than HSE06's, which may itself be too wide."]}, "run_times": {"this_property": ["The learned potential PET-OMat, first guess at the structure, which DFT may not use (12 atoms): 7 s on 4 vCPUs (AMD EPYC).", "The learned potential PET-OMat, screening and relaxations of candidate slabs, 3 runs (at most 128 atoms): from 36 s (1 face) to 3.5 min (13 faces) on 16 vCPUs, summing to 5.3 min.", "r²SCAN relaxation in a fixed cell, 10 runs (cell with vacuum): from 52 s (24 atoms, 24 k-points, 6 steps) to 7.8 min (72 atoms, 25 k-points, 6 steps) on 16 vCPUs (Intel Xeon), summing to 25 min.", "r²SCAN single point, 7 runs: from 39 s (24 atoms, 12 k-points, cell with vacuum) to 4.0 min (24 atoms, 35 k-points, cell with vacuum) on 4 vCPUs (Intel Xeon), summing to 13 min.", "r²SCAN single point, 15 runs: from 25 s (36 atoms, 20 k-points, cell with vacuum) to 6.3 min (72 atoms, 49 k-points, cell with vacuum) on 16 vCPUs, summing to 36 min.", "r²SCAN single point with band energies, 2 runs (cell with vacuum): 1.9 min (36 atoms, 35 k-points, bands at 26 k-points) and 3.2 min (60 atoms, 20 k-points, bands at 16 k-points) on 16 vCPUs (Intel Xeon).", "r²SCAN single point with band energies (12 atoms, 108 k-points, bands at 1 k-point): 28 s on 4 vCPUs (Intel Xeon).", "HSE06 single point with band energies (12 atoms, 108 k-points, bands at 4 k-points): 71 s on 16 vCPUs (Intel Xeon).", "HSE06 single point, 4 runs (cell with vacuum): from 98 s (24 atoms, 12 k-points) to 9.4 min (48 atoms, 9 k-points) on 16 vCPUs (Intel Xeon), summing to 16 min.", "Together these used 25 vCPU-hours.", "These runs were for 4 cuts of its faces together."]}}